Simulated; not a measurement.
{"material": "amorphous Ge₂₃In₉Sb₅Se₆₃", "family": "selector and phase-change alloys", "design": {"base": "Se", "second": "Sb", "second_percent": 5, "third": "Ge", "third_percent": 23, "fourth": "In", "fourth_percent": 9}, "nominal_atomic_percent": {"Ge": 23.0, "In": 9.0, "Sb": 5.0, "Se": 63.0}, "method": "One cell of this glass, which learned potentials quenched from the melt and DFT then relaxed. One cell's values scatter about the glass's. The melts were cooled under a load, which was chosen to bring six trial glasses near their measured densities. So fast a quench leaves more disorder than a real glass has, and the composition may really crystallise or unmix. VASP then calculated the cells in r²SCAN+rVV10 at one k-point, without spin. A cell counts as relaxed if no force is over 0.15 eV/Å. A learned potential proposes how the ions follow a strain or a field, and directions in which it slides are pinned. That can leave one cell's modulus a fifth too high. The moduli are Voigt's averages, an upper bound. Neighbours are counted within 0.4 Å of the sum of their covalent radii but not across four-membered rings, and their means are over the atoms. The mean bond length averages each kind of bond's median. The formation energy is from the elements' crystals and molecules, whose runs had their own cutoff and k-meshes, with no correction. The electrons' responses are plain r²SCAN's. The spectrum is of independent electrons on a finer mesh, with the empty bands raised by HSE06's shift. Tauc's line is fitted where α is 100,000 to 400,000 per cm. The index is at 1550 nm, from that spectrum alone. The index leaves out the defects' absorption, below the Tauc gap or under 0.25 eV in r²SCAN. A nearly gapless cell's index can be a fifth from the others'.", "check_against_measurements": {"summary": "Against measurements on chalcogenide films and glasses, this method's mean error, and its root-mean-square error in a change, were: density 3% low and 4% (32 cases, and 1 with no value); Young's modulus 14% low and 20% (32 cases); index 7% high and 11% (18 cases); dielectric constant κ 4% high and 24% (8 cases, and 2 with no value); Tauc gap 22% low and 29% (27 cases). Over amorphous materials of all sorts, they were 1% high and 2% for 50 bond lengths, and 1% high and 13% for 53 coordination numbers. Between like materials the Tauc gap did no better than predicting no change. There were too few cases to judge dielectric constant κ. No formation energy or thermal conductivity was compared.", "properties": {"density": {"bar": "met", "least_change_taken_as_resolved": "10%"}, "Young's modulus": {"bar": "missed, with an error in a change of 20%, against a bar of 13% and 44% for predicting no change", "least_change_taken_as_resolved": "22%"}, "refractive index": {"bar": "missed, with an error in a change of 11%, against a bar of 3.5% and 22% for predicting no change", "least_change_taken_as_resolved": "13%"}, "mean bond length": {"bar": "missed, with an error in a change of 2.7% among films, against a bar of 2% and 22% for predicting no change", "least_change_taken_as_resolved": "4%"}, "mean coordination number": {"bar": "missed, with an error in a change of 13% (15% among films), against a bar of 10% and 69% for predicting no change", "least_change_taken_as_resolved": "17%"}}, "failed": {"Tauc gap, between like materials": "an error in a change of 29%, against a bar of 9% and 24% for predicting no change"}}, "atoms_in_the_cell": {"Ge": 23, "In": 9, "Sb": 5, "Se": 63}, "density_g_per_cm3": 4.736, "youngs_modulus_gpa": 22.784, "mean_coordination": 2.8, "mean_bond_length_angstrom": 2.496, "formation_energy_ev_per_atom": -0.277, "bulk_modulus_gpa": 19.179, "shear_modulus_gpa": 8.75, "failures": [], "structure_from_the_learned_potential": {"cubic_cell_side_angstrom": 14.275, "positions_angstrom": {"Ge": [[11.218, 0.126, 8.199], [12.765, 4.898, 7.91], [7.993, 5.808, 6.029], [12.094, 5.99, 0.255], [5.467, 4.302, 8.142], [0.026, 8.969, 4.761], [9.299, 8.549, 0.415], [2.329, 0.76, 1.878], [8.47, 1.643, 13.494], [4.335, 1.406, 4.914], [6.516, 7.611, 8.955], [0.001, 2.503, 9.61], [8.882, 10.563, 9.545], [0.587, 9.442, 8.255], [9.768, 6.284, 3.044], [13.49, 11.787, 3.891], [10.082, 13.71, 11.128], [2.95, 7.832, 2.922], [10.935, 14.192, 4.49], [6.489, 6.882, 12.466], [0.547, 10.149, 11.815], [11.225, 9.561, 7.605], [3.968, 5.629, 14.018]], "In": [[4.973, 9.667, 14.05], [0.424, 4.715, 12.122], [2.339, 12.403, 14.164], [6.924, 12.869, 4.159], [10.808, 3.046, 3.614], [10.779, 3.22, 10.861], [3.789, 1.496, 8.936], [3.964, 12.43, 6.723], [9.331, 13.306, 1.521]], "Sb": [[12.924, 10.007, 0.617], [3.603, 11.213, 10.258], [0.154, 3.903, 2.305], [5.61, 14.228, 0.421], [5.917, 8.252, 4.68]], "Se": [[4.89, 13.277, 9.091], [0.589, 7.69, 2.818], [13.212, 2.482, 11.771], [2.881, 10.215, 7.813], [6.872, 12.142, 1.565], [9.559, 12.28, 4.052], [10.247, 6.893, 13.255], [7.562, 6.138, 10.518], [12.207, 13.393, 10.298], [11.835, 7.194, 2.284], [8.988, 4.262, 2.272], [6.453, 9.856, 9.653], [4.514, 6.516, 8.298], [13.402, 12.407, 1.578], [3.838, 3.089, 6.724], [11.029, 5.358, 9.528], [14.049, 6.806, 13.483], [4.06, 2.265, 2.7], [0.391, 1.416, 3.032], [1.031, 8.325, 10.349], [6.301, 5.609, 4.451], [7.462, 9.025, 13.12], [7.78, 4.108, 7.63], [4.384, 9.635, 2.286], [2.568, 0.014, 5.639], [12.598, 10.583, 12.39], [6.307, 5.115, 13.992], [0.21, 7.636, 6.729], [5.378, 3.099, 10.143], [1.32, 10.942, 4.612], [7.731, 1.413, 1.48], [2.757, 3.881, 13.057], [4.13, 7.608, 12.492], [10.3, 10.707, 0.459], [3.425, 7.79, 5.236], [12.856, 2.267, 7.78], [8.196, 7.979, 2.429], [3.58, 5.72, 2.086], [8.388, 12.094, 11.304], [11.356, 0.753, 2.306], [9.915, 1.626, 5.68], [12.976, 13.521, 5.442], [10.247, 6.095, 5.374], [12.974, 4.193, 4.396], [0.786, 4.748, 9.461], [9.232, 3.754, 12.902], [1.294, 12.203, 10.921], [6.662, 0.66, 12.373], [7.775, 8.015, 6.967], [4.718, 12.014, 12.956], [5.907, 11.118, 5.704], [13.214, 11.025, 8.268], [10.319, 8.829, 9.913], [3.096, 12.864, 2.377], [9.616, 11.591, 7.587], [6.602, 0.932, 5.236], [9.37, 1.26, 9.713], [12.133, 9.881, 4.366], [1.527, 0.769, 9.778], [10.399, 0.156, 13.415], [12.371, 3.66, 0.598], [1.612, 9.868, 13.949], [2.016, 0.683, 13.799]]}}, "structure_relaxed_by_dft": {"cubic_cell_side_angstrom": 14.27, "positions_angstrom": {"Ge": [[11.054, 14.194, 8.245], [12.848, 4.83, 7.833], [8.07, 5.675, 6.077], [12.07, 5.971, 0.138], [5.409, 4.302, 8.129], [0.034, 8.97, 4.734], [9.366, 8.077, 0.602], [2.28, 0.661, 1.907], [8.302, 1.821, 13.442], [4.338, 1.39, 4.951], [6.618, 7.566, 8.92], [14.255, 2.416, 9.527], [8.834, 10.6, 9.639], [0.63, 9.523, 8.228], [9.804, 6.544, 3.359], [13.52, 11.862, 3.877], [9.946, 13.73, 11.219], [2.939, 7.758, 2.947], [10.912, 0.013, 4.481], [6.483, 6.857, 12.414], [0.603, 10.092, 11.89], [11.253, 9.733, 7.615], [3.932, 5.56, 13.933]], "In": [[4.903, 9.529, 13.995], [0.449, 4.612, 12.099], [2.459, 12.353, 14.058], [6.999, 13.026, 4.164], [10.687, 3.238, 3.47], [10.775, 3.187, 10.723], [3.724, 1.455, 8.918], [3.978, 12.334, 6.703], [9.602, 12.891, 1.516]], "Sb": [[12.805, 10.072, 0.695], [3.707, 11.213, 10.364], [0.127, 3.83, 2.056], [5.603, 0.321, 0.492], [6.044, 8.142, 4.692]], "Se": [[4.905, 13.245, 9.089], [0.57, 7.666, 2.801], [13.199, 2.408, 11.707], [2.938, 10.14, 7.811], [6.955, 12.481, 1.544], [9.605, 12.282, 4.209], [10.553, 6.942, 12.924], [7.621, 6.092, 10.499], [12.067, 13.345, 10.374], [11.781, 7.275, 2.185], [8.935, 4.706, 2.209], [6.463, 9.83, 9.57], [4.555, 6.556, 8.291], [13.38, 12.497, 1.581], [3.754, 3.108, 6.722], [11.091, 5.343, 9.395], [14.235, 6.63, 13.632], [4.029, 2.203, 2.725], [0.348, 1.418, 3.015], [1.019, 8.344, 10.308], [6.281, 5.498, 4.579], [7.399, 8.889, 13.197], [7.731, 4.022, 7.708], [4.46, 9.493, 2.29], [2.586, 14.228, 5.607], [12.639, 10.542, 12.412], [6.27, 5.063, 13.923], [0.047, 7.703, 6.768], [5.249, 3.118, 10.147], [1.347, 10.942, 4.596], [7.416, 2.018, 1.347], [2.798, 3.746, 13.01], [4.083, 7.5, 12.369], [10.22, 10.578, 0.344], [3.377, 7.587, 5.196], [12.744, 2.246, 7.758], [8.658, 8.549, 3.608], [3.43, 5.643, 1.977], [8.299, 12.064, 11.434], [11.138, 0.802, 2.264], [9.966, 1.797, 5.633], [12.981, 13.597, 5.414], [10.388, 5.668, 5.544], [12.996, 4.263, 4.157], [0.879, 4.633, 9.43], [9.185, 3.838, 12.706], [1.391, 12.188, 11.099], [6.518, 0.747, 12.337], [7.918, 7.935, 6.951], [4.853, 11.918, 12.934], [5.97, 11.163, 5.591], [13.301, 11.165, 8.278], [10.358, 8.915, 9.913], [3.096, 12.765, 2.341], [9.545, 11.755, 7.702], [6.627, 1.069, 5.302], [9.242, 1.194, 9.689], [12.158, 9.943, 4.294], [1.415, 0.581, 9.493], [10.197, 0.258, 13.469], [12.22, 3.618, 0.494], [1.67, 9.791, 14.007], [1.975, 0.641, 13.823]]}}, "run_times": ["melt and quench on a learned NEP in LAMMPS, and an anneal on PET-MAD-S 1.6, 6 runs (100 atoms): 748 to 1,102 s each on 4 vCPUs (AMD EPYC, Intel Xeon).", "r²SCAN+rVV10 relaxation in VASP, 6 runs (100 atoms): 547 to 1,148 s each on 16 vCPUs (AMD EPYC, Intel Xeon).", "r²SCAN response to a field in VASP, 4 runs (100 atoms): 928 to 2,407 s each on 16 vCPUs (AMD EPYC, Intel Xeon).", "r²SCAN+rVV10 force constants in VASP, 4 runs (100 atoms): 477 to 868 s each on 16 vCPUs (AMD EPYC).", "r²SCAN+rVV10 elastic constants in VASP, 6 runs (100 atoms): 812 to 1,132 s each on 16 vCPUs (AMD EPYC, Intel Xeon).", "HSE06 levels in VASP, 4 runs (100 atoms): 239 to 327 s each on 16 vCPUs (AMD EPYC, Intel Xeon).", "r²SCAN optical spectrum in VASP, 4 runs (100 atoms): 612 to 1,001 s each on 16 vCPUs (AMD EPYC, Intel Xeon)."]}